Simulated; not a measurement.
{"formula": "ZnFeSnF6", "space_group": "C2", "property": "band gap", "method": {"name": "HSE06, without phonons or spin–orbit coupling, but for the values that name the coupling", "program": "dft", "known_error": "In our tests on 44 magnetic insulators of 3d metals, HSE06 missed the measured gap, mostly an edge of absorption, by 0.7 eV on average, and was usually too wide."}, "notes": ["The least direct gap is taken within one spin.", "Excitations within a partly filled d shell can absorb light far below this gap.", "That is with the moments along c, and is only an estimate, since a magnet's band edges may be other states in the two methods.", "Coordinates of k are in the reciprocal axes of the conventional cell.", "The remaining notes are on the crystal's structure and ground state.", "r²SCAN+U can choose the wrong magnetic order, or give one to a crystal that really has none."], "caution": "The crystal's structure or ground state is in some doubt; see the notes after the results.", "values": {"band_gap_eV": 3.38, "gap_type": "between opposite spins", "valence_top_at": "zone-boundary point k = (0, 1, 0)", "conduction_bottom_at": "zone-boundary point k = (0, 0, 0.5)", "least_direct_gap_eV": 3.52, "least_direct_gap_at": "zone-boundary point k = (0, 0, 0.5)", "band_gap_with_spin_orbit_eV": 3.36, "sizes_of_the_largest_moments_within_atomic_spheres_μB": {"Fe": 3.43}}, "structure": {"cell": {"a": 5.347, "b": 9.553, "c": 5.071, "beta": 90.33}, "sites": [["Zn", "2a", 0, 0, 0], ["Fe", "2a", 0, 0.6714, 0], ["Sn", "2b", 0, 0.3464, 0.5], ["F", "4c", 0.1396, 0.8428, 0.7823], ["F", "4c", 0.1766, 0.5092, 0.7669], ["F", "4c", 0.1854, 0.1474, 0.7973]], "relaxed_in": "r²SCAN+U (U = 2.5 eV on Fe)", "starting_structure": "a calculated one from the Alexandria database"}, "ground_state": {"method": "r²SCAN+U", "program": "dft", "energy_above_hull_meV_per_atom": 59, "band_gap_eV": 2.78, "band_gap_with_spin_orbit_eV": 2.76, "magnetic_order": "ferromagnetic", "kind_of_order_is_decided_in_this_method": false}, "notes_on_the_results": {"notes": ["The valence top is in the minority spin, and the conduction bottom in the other.", "The gap with spin–orbit coupling is HSE06's, less the 0.02 eV that the coupling takes from the gap in r²SCAN+U on this structure.", "The remaining notes are on the crystal's structure and ground state.", "The magnetic order is undecided, since the lowest states are too close to rank with confidence.", "The gap depends on the order: in r²SCAN+U and on the same k-points, another state, with opposed spins and no net moment, has a gap that is 0.09 eV wider."]}, "run_times": {"this_property": ["HSE06 single point (9 atoms, 4×4×4 k-mesh, spin-polarised): 39 s on 16 vCPUs (AMD EPYC)."]}}